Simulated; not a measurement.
{"formula": "Ba4Se2BrCl", "space_group": "P2/m", "property": "plasma frequency and Fermi velocity", "method": {"name": "r²SCAN+rVV10", "program": "The DFT code and BoltzTraP2 26.3.1", "known_error": "In our tests on 28 metals, its plasma frequencies missed the measured ones by 13% in the median and were mostly too high, most of all in the magnets Fe and FeSn, at 1.7 and 2.6 times the measured."}, "notes": ["BoltzTraP2 interpolated the bands from 4222 irreducible k-points. The sums over the Fermi surface are at 300 K, without spin–orbit coupling. The plasma frequency is Drude's, unscreened. All electrons are taken to have one mean free path λ, which isn't calculated. Correlations that make electrons heavier are left out."], "values": {"plasma_frequency_eV": 3.71, "rms_fermi_velocity_1e5_m_per_s": 6.59, "resistivity_times_mean_free_path_1e-16_ohm_m2": 24.7, "lowest_plasma_frequency_eV": 3.54, "highest_plasma_frequency_eV": 3.85, "resistivity_times_mean_free_path_along_best_axis_1e-16_ohm_m2": 23.1, "resistivity_times_mean_free_path_along_worst_axis_1e-16_ohm_m2": 26.6}, "structure": {"cell": {"a": 7.896, "b": 4.63, "c": 8.018, "beta": 109.9}, "sites": [["Ba", "2m", 0.2386, 0, 0.7427], ["Ba", "2n", 0.241, 0.5, 0.2507], ["Se", "1a", 0, 0, 0], ["Se", "1f", 0, 0.5, 0.5], ["Br", "1e", 0.5, 0.5, 0], ["Cl", "1g", 0.5, 0, 0.5]], "relaxed_in": "r²SCAN+rVV10", "starting_structure": "a calculated one from the Alexandria database"}, "ground_state": {"method": "r²SCAN+rVV10", "program": "dft", "energy_above_hull_meV_per_atom": 31, "magnetic_order": "none"}, "notes_on_the_results": {"notes": ["The plasma frequency is 3.85 eV at 6° from [101], 3.73 at 5° from [10−1] and 3.54 along b, with a root mean square of 3.71. On their own k-mesh, these sums have 0.42 states per eV and atom at the Fermi level.", "The resistivity times λ is 23.1 × 10⁻¹⁶ Ω m² at 12° from [101], 24.4 at 11° from [10−1] and 26.6 along b, with a harmonic mean of 24.7."]}, "run_times": {"this_property": ["r²SCAN+rVV10 single point with band energies, 10 runs (8 atoms, 168 k-points): from 9 s (bands at 320 k-points) to 61 s (bands at 2,111 k-points) on 16 vCPUs, summing to 4.8 min.", "BoltzTraP2, band interpolation and Boltzmann transport, 4 runs (8 atoms, 4 bands): from 3 s (78 irreducible k-points) to 11 s (1,515 irreducible k-points) on 4 vCPUs (Intel Xeon), summing to 26 s.", "BoltzTraP2, band interpolation and Boltzmann transport (8 atoms, 4 bands, 4,222 irreducible k-points): 55 s on 32 vCPUs (AMD EPYC).", "Together these used 1.8 vCPU-hours."]}}